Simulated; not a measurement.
{"formula": "BaVP", "space_group": "P4/nmm", "property": "plasma frequency and Fermi velocity", "method": {"name": "r²SCAN+rVV10", "program": "The DFT code and BoltzTraP2 26.3.1", "known_error": "In our tests on 28 metals, its plasma frequencies missed the measured ones by 13% in the median and were mostly too high, most of all in the magnets Fe and FeSn, at 1.7 and 2.6 times the measured."}, "notes": ["BoltzTraP2 interpolated the bands from 819 irreducible k-points. The sums over the Fermi surface are at 300 K, without spin–orbit coupling. The plasma frequency is Drude's, unscreened. All electrons are taken to have one mean free path λ, which isn't calculated. Correlations that make electrons heavier are left out.", "These are the figures of the magnetic order that is given, and can change much with that order."], "caution": "Some of these results are doubtful; see the notes after them.", "values": {"plasma_frequency_eV": 1.12, "rms_fermi_velocity_1e5_m_per_s": 3.0, "resistivity_times_mean_free_path_1e-16_ohm_m2": 125, "lowest_plasma_frequency_eV": 0.77, "highest_plasma_frequency_eV": 1.25, "resistivity_times_mean_free_path_along_best_axis_1e-16_ohm_m2": 100.0, "resistivity_times_mean_free_path_along_worst_axis_1e-16_ohm_m2": 254}, "structure": {"origin_choice": 2, "cell": {"a": 3.879, "c": 10.648}, "sites": [["Ba", "2c", 0.25, 0.25, 0.2958], ["V", "2a", 0.75, 0.25, 0], ["P", "2c", 0.25, 0.25, 0.8608]], "relaxed_in": "r²SCAN+rVV10", "starting_structure": "a calculated one from the Alexandria database"}, "ground_state": {"method": "r²SCAN+rVV10", "program": "dft", "energy_above_hull_meV_per_atom": 92, "magnetic_order": "antiferromagnetic"}, "notes_on_the_results": {"notes": ["The plasma frequency is 1.25 eV in the ab plane and 0.77 along c, with a root mean square of 1.12. On their own k-mesh, these sums have 0.14 states per eV and atom at the Fermi level.", "The resistivity times λ is 100 × 10⁻¹⁶ Ω m² in the ab plane and 254 along c, with a harmonic mean of 125.", "In this method it has few carriers, whose number rests on a slight overlap of the bands, so these figures are only rough.", "The remaining notes are on the crystal's structure and ground state.", "Only some starts reach its moments, and DFT often gives such a metal moments that the real one lacks, so this one's may not be real."]}, "run_times": {"this_property": ["r²SCAN+rVV10 single point with band energies, 7 runs (6 atoms, 648 k-points, spin-polarised): from 14 s to 60 s (both of those: bands at 320 k-points) on 16 vCPUs, summing to 3.6 min.", "BoltzTraP2, band interpolation and Boltzmann transport, 4 runs (6 atoms, 10 bands): from 2 s (56 irreducible k-points) to 9 s (819 irreducible k-points) on 4 vCPUs (AMD EPYC), summing to 18 s.", "Together these used 59 vCPU-minutes."]}}